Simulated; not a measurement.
{"formula": "La2ScVO6", "space_group": "P2_1/c", "property": "infrared spectrum", "method": {"name": "r²SCAN+U (U = 1 eV on V), from the harmonic vibrations at Γ and the Born charges, with those charges from Berry phases, and with the electronic permittivity in HSE06", "program": "dft", "known_error": "In our tests of r²SCAN on 200 measured infrared and Raman lines of 41 crystals, half of the frequencies were within 1.6% and nine in ten within 7%, soft ones worst, but no intensity was compared with a measurement; none of those tests was on a magnet."}, "notes": ["In our tests HSE06's electronic permittivity was 5% below the measured one in MnO, and 7 to 25% below PBEsol+U's in four oxides.", "By symmetry, the optical modes are 12Ag + 12Bg, seen in Raman spectra alone; and 17Au + 16Bu, seen in infrared spectra alone.", "Only a few kinds of bond are examined in naming a mode's motion, so it may also stretch others.", "The lines are at their harmonic, transverse frequencies. Stability away from Γ wasn't calculated. Intensities are areas, averaged over directions and for a mole of the formula as it's written. A relative one has the largest as 100, and is null where symmetry forbids the line. Brackets give the direction of the field that is absorbed. Only the main shares of the kinetic energy are given.", "The remaining notes are on the crystal's structure and ground state.", "In our tests on oxides, the gap in r²SCAN with a U missed measured ones by 0.5 eV on average, and was about as often too wide as too narrow.", "r²SCAN+U can choose the wrong magnetic order, or give one to a crystal that really has none."], "structure": {"cell": {"a": 5.589, "b": 5.654, "c": 9.8, "beta": 124.58}, "sites": [["La", "4e", 0.2582, 0.0412, 0.7506], ["Sc", "2a", 0, 0, 0], ["V", "2d", 0.5, 0, 0.5], ["O", "4e", 0.1644, 0.0233, 0.2508], ["O", "4e", 0.2592, 0.7026, 0.0451], ["O", "4e", 0.3437, 0.2131, 0.0451]], "relaxed_in": "r²SCAN+U (U = 1 eV on V)", "starting_structure": "a calculated one from the Alexandria database"}, "values": {"infrared_active_lines": 33, "strongest_line_cm-1": 335, "its_intensity_km_per_mol": 1445, "total_intensity_km_per_mol": 10925, "highest_polar_longitudinal_frequency_cm-1": 689, "lines": [{"frequency_cm-1": 90, "symmetry": "Au (∥ b)", "relative_intensity": 0, "raman_active": false, "kinetic_energy": "La 92%"}, {"frequency_cm-1": 95, "symmetry": "Ag", "relative_intensity": null, "raman_active": true, "kinetic_energy": "La 96%"}, {"frequency_cm-1": 105, "symmetry": "Bg", "relative_intensity": null, "raman_active": true, "kinetic_energy": "La 98%"}, {"frequency_cm-1": 115, "symmetry": "Au (∥ b)", "relative_intensity": 4, "raman_active": false, "kinetic_energy": "La 83%"}, {"frequency_cm-1": 115, "symmetry": "Bu (⊥ b)", "relative_intensity": 2, "raman_active": false, "kinetic_energy": "La 88%"}, {"frequency_cm-1": 124, "symmetry": "Ag", "relative_intensity": null, "raman_active": true, "kinetic_energy": "La 64%, O 36%"}, {"frequency_cm-1": 129, "symmetry": "Ag", "relative_intensity": null, "raman_active": true, "kinetic_energy": "La 96%"}, {"frequency_cm-1": 143, "symmetry": "Bg", "relative_intensity": null, "raman_active": true, "kinetic_energy": "La 97%"}, {"frequency_cm-1": 153, "symmetry": "Bu (⊥ b)", "relative_intensity": 42, "raman_active": false, "kinetic_energy": "O 51%, La 29%"}, {"frequency_cm-1": 156, "symmetry": "Bg", "relative_intensity": null, "raman_active": true, "kinetic_energy": "La 88%"}, {"frequency_cm-1": 163, "symmetry": "Bu (⊥ b)", "relative_intensity": 54, "raman_active": false, "kinetic_energy": "O 40%, La 36%"}, {"frequency_cm-1": 164, "symmetry": "Au (∥ b)", "relative_intensity": 48, "raman_active": false, "kinetic_energy": "La 37%, O 36%"}, {"frequency_cm-1": 167, "symmetry": "Bg", "relative_intensity": null, "raman_active": true, "kinetic_energy": "O 96%"}, {"frequency_cm-1": 173, "symmetry": "Au (∥ b)", "relative_intensity": 4, "raman_active": false, "kinetic_energy": "O 46%, V 31%"}, {"frequency_cm-1": 185, "symmetry": "Bu (⊥ b)", "relative_intensity": 9, "raman_active": false, "kinetic_energy": "V 36%, O 31%, Sc 23%"}, {"frequency_cm-1": 189, "symmetry": "Ag", "relative_intensity": null, "raman_active": true, "kinetic_energy": "O 62%, La 38%"}, {"frequency_cm-1": 197, "symmetry": "Bg", "relative_intensity": null, "raman_active": true, "kinetic_energy": "O 99%"}, {"frequency_cm-1": 231, "symmetry": "Au (∥ b)", "relative_intensity": 5, "raman_active": false, "kinetic_energy": "O 67%, V 29%"}, {"frequency_cm-1": 248, "symmetry": "Au (∥ b)", "relative_intensity": 1, "raman_active": false, "kinetic_energy": "Sc 55%, V 27%, O 18%"}, {"frequency_cm-1": 254, "symmetry": "Bu (⊥ b)", "relative_intensity": 7, "raman_active": false, "kinetic_energy": "O 71%"}, {"frequency_cm-1": 266, "symmetry": "Ag", "relative_intensity": null, "raman_active": true, "kinetic_energy": "O 100%"}, {"frequency_cm-1": 276, "symmetry": "Au (∥ b)", "relative_intensity": 0, "raman_active": false, "kinetic_energy": "O 77%"}, {"frequency_cm-1": 289, "symmetry": "Ag", "relative_intensity": null, "raman_active": true, "kinetic_energy": "O 97%"}, {"frequency_cm-1": 291, "symmetry": "Au (∥ b)", "relative_intensity": 16, "raman_active": false, "kinetic_energy": "O 65%, Sc 21%"}, {"frequency_cm-1": 294, "symmetry": "Bu (⊥ b)", "relative_intensity": 45, "raman_active": false, "kinetic_energy": "O 59%, Sc 23%, V 15%"}, {"frequency_cm-1": 305, "symmetry": "Au (∥ b)", "relative_intensity": 12, "raman_active": false, "kinetic_energy": "O 64%, V 18%, Sc 15%"}, {"frequency_cm-1": 307, "symmetry": "Bu (⊥ b)", "relative_intensity": 4, "raman_active": false, "kinetic_energy": "O 57%, Sc 24%, V 16%"}, {"frequency_cm-1": 315, "symmetry": "Bg", "relative_intensity": null, "raman_active": true, "kinetic_energy": "O 98%"}, {"frequency_cm-1": 315, "symmetry": "Au (∥ b)", "relative_intensity": 38, "raman_active": false, "kinetic_energy": "O 59%, V 21%, Sc 18%"}, {"frequency_cm-1": 320, "symmetry": "Ag", "relative_intensity": null, "raman_active": true, "kinetic_energy": "O 99%"}, {"frequency_cm-1": 324, "symmetry": "Bg", "relative_intensity": null, "raman_active": true, "kinetic_energy": "O 94%"}, {"frequency_cm-1": 329, "symmetry": "Au (∥ b)", "relative_intensity": 65, "raman_active": false, "kinetic_energy": "O 46%, Sc 40%"}, {"frequency_cm-1": 335, "symmetry": "Bu (⊥ b)", "relative_intensity": 100, "raman_active": false, "kinetic_energy": "Sc 50%, O 47%"}, {"frequency_cm-1": 341, "symmetry": "Bu (⊥ b)", "relative_intensity": 70, "raman_active": false, "kinetic_energy": "O 59%, Sc 38%"}, {"frequency_cm-1": 361, "symmetry": "Au (∥ b)", "relative_intensity": 2, "raman_active": false, "kinetic_energy": "V 51%, Sc 42%"}, {"frequency_cm-1": 361, "symmetry": "Bu (⊥ b)", "relative_intensity": 31, "raman_active": false, "kinetic_energy": "V 56%, Sc 24%, O 19%"}, {"frequency_cm-1": 371, "symmetry": "Bu (⊥ b)", "relative_intensity": 37, "raman_active": false, "kinetic_energy": "V 61%, O 23%, Sc 16%"}, {"frequency_cm-1": 377, "symmetry": "Bu (⊥ b)", "relative_intensity": 0, "raman_active": false, "kinetic_energy": "O 45%, Sc 27%, V 25%"}, {"frequency_cm-1": 397, "symmetry": "Bg", "relative_intensity": null, "raman_active": true, "kinetic_energy": "O 99%"}, {"frequency_cm-1": 403, "symmetry": "Ag", "relative_intensity": null, "raman_active": true, "kinetic_energy": "O 100%"}, {"frequency_cm-1": 415, "symmetry": "Au (∥ b)", "relative_intensity": 6, "raman_active": false, "kinetic_energy": "O 43%, V 27%, Sc 25%"}, {"frequency_cm-1": 421, "symmetry": "Ag", "relative_intensity": null, "raman_active": true, "kinetic_energy": "O 100%"}, {"frequency_cm-1": 430, "symmetry": "Bu (⊥ b)", "relative_intensity": 0, "raman_active": false, "kinetic_energy": "O 74%"}, {"frequency_cm-1": 466, "symmetry": "Ag", "relative_intensity": null, "raman_active": true, "kinetic_energy": "O 100%", "motion": "stretches Sc–O and V–O"}, {"frequency_cm-1": 483, "symmetry": "Au (∥ b)", "relative_intensity": 0, "raman_active": false, "kinetic_energy": "O 86%", "motion": "stretches Sc–O and V–O"}, {"frequency_cm-1": 485, "symmetry": "Bg", "relative_intensity": null, "raman_active": true, "kinetic_energy": "O 100%", "motion": "stretches V–O and Sc–O"}, {"frequency_cm-1": 491, "symmetry": "Bu (⊥ b)", "relative_intensity": 0, "raman_active": false, "kinetic_energy": "O 93%", "motion": "stretches V–O and Sc–O"}, {"frequency_cm-1": 493, "symmetry": "Bg", "relative_intensity": null, "raman_active": true, "kinetic_energy": "O 100%"}, {"frequency_cm-1": 496, "symmetry": "Au (∥ b)", "relative_intensity": 59, "raman_active": false, "kinetic_energy": "O 93%", "motion": "stretches V–O and Sc–O"}, {"frequency_cm-1": 496, "symmetry": "Ag", "relative_intensity": null, "raman_active": true, "kinetic_energy": "O 100%", "motion": "stretches V–O and Sc–O"}, {"frequency_cm-1": 499, "symmetry": "Bu (⊥ b)", "relative_intensity": 53, "raman_active": false, "kinetic_energy": "O 92%", "motion": "stretches Sc–O and V–O"}, {"frequency_cm-1": 508, "symmetry": "Au (∥ b)", "relative_intensity": 0, "raman_active": false, "kinetic_energy": "O 93%", "motion": "stretches Sc–O and V–O"}, {"frequency_cm-1": 521, "symmetry": "Au (∥ b)", "relative_intensity": 0, "raman_active": false, "kinetic_energy": "O 70%, V 15%"}, {"frequency_cm-1": 523, "symmetry": "Bu (⊥ b)", "relative_intensity": 40, "raman_active": false, "kinetic_energy": "O 95%", "motion": "stretches V–O and Sc–O"}, {"frequency_cm-1": 613, "symmetry": "Bg", "relative_intensity": null, "raman_active": true, "kinetic_energy": "O 98%", "motion": "stretches Sc–O and V–O"}, {"frequency_cm-1": 676, "symmetry": "Bg", "relative_intensity": null, "raman_active": true, "kinetic_energy": "O 100%", "motion": "stretches V–O and Sc–O"}, {"frequency_cm-1": 689, "symmetry": "Ag", "relative_intensity": null, "raman_active": true, "kinetic_energy": "O 100%", "motion": "stretches V–O and Sc–O"}]}, "ground_state": {"method": "r²SCAN+U", "program": "dft", "energy_above_hull_meV_per_atom": 5, "magnetic_order": "antiferromagnetic"}, "notes_on_the_results": {"notes": ["The Born charges, as means over directions and each element's atoms, are 4.27 for La, 4.20 for Sc, 3.44 for V and −2.69 for O. A line's dipole needn't follow from the mean Born charges, since their principal values run from 2.71 to 3.96 for V and from −3.56 to −2.06 for O."]}, "run_times": {"this_property": ["r²SCAN+U finite-difference Γ-point phonons with their ground state (20 atoms, 96 k-points, spin-polarised): 33 min on 16 vCPUs (AMD EPYC).", "r²SCAN+U single point with Berry-phase polarisation, 31 runs (20 atoms, 245 k-points, spin-polarised): 59 s to 3.0 min each on 16 vCPUs (AMD EPYC), summing to 61 min.", "HSE06 single point (20 atoms, 36 k-points, spin-polarised): 14 min on 16 vCPUs (AMD EPYC).", "HSE06 DFPT permittivity and Born charges with their ground state (20 atoms, 36 k-points, further k-points of its own for the field's response, spin-polarised): 7.3 min on 32 vCPUs (AMD EPYC).", "Together these used 33 vCPU-hours."]}}